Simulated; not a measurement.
{"formula": "Ag2ZrCl6", "space_group": "R-3", "property": "refractive index and optical absorption", "method": {"name": "r²SCAN+rVV10 by independent particles, moved to HSE06's gap, without excitons, local fields, phonons or spin–orbit coupling", "program": "dft", "known_error": "In our tests on 54 crystals with direct gaps over 1.2 eV, it missed the refractive index measured below the gap by 3% on average, while Abbe numbers were about a quarter too high, and absorption near the edge was often only half the measured."}, "notes": ["The onsets share the error of HSE06's gap. In our tests on nine compounds of Cu with an early transition metal, HSE06 was usually too wide, by 0.3 eV on average, and in two such oxides of Ag it was within 0.25.", "Coordinates of k are in the reciprocal axes of the conventional cell.", "The remaining notes are on the crystal's structure and ground state.", "r²SCAN+rVV10 puts Cu's and Ag's filled d levels too high, so such a compound's gap is typically 1 to 2 eV too narrow, and can close."], "caution": "The crystal's structure or ground state is in some doubt; see the notes after the results.", "structure": {"cell": {"a": 6.569, "c": 17.444}, "sites": [["Ag", "6c", 0, 0, 0.2099], ["Zr", "3a", 0, 0, 0], ["Cl", "18f", 0.0419, 0.326, 0.0822]], "relaxed_in": "r²SCAN+rVV10", "starting_structure": "a calculated one, made by putting other elements into a structure from the Materials Project or the Crystallography Open Database and relaxing it with the learned potential PET-OMat"}, "values": {"refractive_index_at_long_wavelengths": 1.99, "electronic_permittivity": 3.98, "refractive_index_at_589_nm": 2.06, "refractive_index_at_589_nm_by_polarisation": {"across c": 2.07, "along c": 2.05}, "birefringence_at_long_wavelengths": 0.013, "birefringence_at_589_nm": 0.014, "abbe_number": 19, "onset_of_direct_absorption_at_1_per_μm_eV": 4.08, "onset_above_band_gap_eV": 0.14, "onset_of_direct_absorption_at_10_per_μm_eV": 4.13, "direct_absorption_at_589_nm_per_μm": 0, "efficiency_of_an_ideal_solar_cell_0.5_μm_thick_by_direct_absorption_percent": 0.0}, "ground_state": {"method": "r²SCAN+rVV10", "program": "dft", "energy_above_hull_meV_per_atom": 0, "magnetic_order": "none"}, "notes_on_the_results": {"notes": ["Every transition is moved up by 1.04 eV, which makes the least direct gap 4.08 eV, as in HSE06. The band gap in HSE06 is 3.94 eV, and without phonons nothing is absorbed between the two.", "The transition across r²SCAN+rVV10's least direct gap, at the zone-boundary point k = (0, 0.5, 1), is forbidden or nearly so: its Kane energy 2|p|²/m is under 0.01 eV. No transition at that point up to 3.0 eV higher has a mean Kane energy of 1 eV. But absorption is strong just above that gap, so the transition across the least direct gap doesn't describe the edge.", "Up to 11 eV, the mean ε₂, smoothed by 0.1 eV, has peaks of 5.3 at 4.4 eV, 3.2 at 7.1 eV, 4.7 at 8.7 eV and 4.9 at 9.5 eV.", "The remaining notes are on the crystal's structure and ground state.", "The crystal's relaxation moved far from the starting structure.", "The crystal's strongest bonds, judged by their lengths, formed layers before its relaxation, and now form a three-dimensional network."]}, "run_times": {"this_property": ["HSE06 single point with band energies (9 atoms, 50 k-points, bands at 6 k-points): 37 s on 16 vCPUs (Intel Xeon).", "r²SCAN+rVV10 single point with independent-particle optics (9 atoms, 98 k-points, 92 bands, k·p interpolation between the k-points): 52 s on 4 vCPUs (Intel Xeon).", "r²SCAN+rVV10 single point with independent-particle optics (9 atoms, 98 k-points, 1 k-point for the optics, 24 empty bands): 39 s on 4 vCPUs (Intel Xeon).", "Together these used 16 vCPU-minutes."]}}